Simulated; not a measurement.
{"formula": "Al2CO", "space_group": "P-4m2", "property": "lattice thermal conductivity", "of": {"temperature_K": 600}, "method": {"name": "the phonons' Boltzmann equation with three-phonon, four-phonon and isotope scattering, and wave-like tunnelling between branches, on forces from r²SCAN", "program": "The DFT code, phono3py 4.13 and FourPhonon 1.3, with our own scripts for the force constants", "known_error": "In our test of r²SCAN near 300 K on 44 crystals that are bonded in three dimensions, it lay typically 13% above single crystals' measured values and 50% above polycrystals', and one in ten was off by a factor of 2."}, "notes": ["The conductivity is a mean over directions, for the perfect lattice as it is at 0 K, whether or not that survives to this temperature.", "The force constants were fitted to the forces in 128 randomly displaced supercells, with Born charges found by perturbation theory with r²SCAN.", "The strongest bonds set the cubic forces' share, which says little of a loosely held atom.", "The carriers' medians are weighted by the heat that each mode carries, and that of the free path needn't be the product of the other two. These medians follow whichever modes still carry the heat, so more scattering can raise them.", "Branches are counted from the lowest at each wavevector.", "The phonons' mesh has 3,757 wavevectors, and a listed mode's share of the heat is that of all its equivalent wavevectors together. The modes nearest Γ also stand for the longer waves that the mesh misses, so their shares, and those of the lowest frequencies, depend on the mesh.", "Tunnelling between branches is in the conductivity, and is left out of the shares of the heat and of the medians.", "The grains' walls are taken to scatter every phonon. The values by axis within one grain include tunnelling.", "The crystal is taken as perfectly ordered, and any mixing of its elements on one kind of site, as in a solid solution, would usually lower the conductivity, and greatly if their masses differ widely.", "Wavevectors q are in the reciprocal axes of the conventional cell.", "The remaining notes are on the crystal's structure and ground state.", "The gap in r²SCAN is typically 20 to 30% too narrow, by our tests."], "structure": {"cell": {"a": 3.274, "c": 4.141}, "sites": [["Al", "2g", 0, 0.5, 0.2393], ["C", "1a", 0, 0, 0], ["O", "1c", 0.5, 0.5, 0.5]], "relaxed_in": "r²SCAN", "starting_structure": "a calculated one from the Open Quantum Materials Database"}, "values": {"conductivity_W_per_m_K": 22, "conductivity_by_axis_W_per_m_K": {"a": 25, "b": 25, "c": 16}, "isotopically_pure_conductivity_W_per_m_K": 22, "conductivity_in_100_nm_grains_W_per_m_K": 17, "conductivity_by_axis_within_one_100_nm_grain_W_per_m_K": {"a": 19, "b": 19, "c": 13}, "frequency_below_which_heat_is_carried_in_100_nm_grains_cm-1": {"50%": 225, "90%": 380}, "percent_of_heat_by_the_lowest_three_branches_in_100_nm_grains": 70, "lattice_thermal_diffusivity_mm2_per_s": 6.6, "isochoric_heat_capacity_MJ_per_m3_K": 3.3, "heat_carriers": {"median_free_path_nm": 14, "median_speed_km_per_s": 5.3, "median_lifetime_ps": 2.4, "percent_of_heat_capacity_that_carries_half_the_heat": 4.6}, "frequency_below_which_heat_is_carried_cm-1": {"50%": 191, "90%": 359}, "percent_of_heat_by_frequency_cm-1": {"0 to 50": 6, "50 to 100": 19, "100 to 150": 14, "150 to 200": 14, "200 to 250": 13, "250 to 300": 12, "300 to 350": 10, "350 to 400": 5, "400 to 450": 1, "450 to 500": 1, "over 500": 4}, "percent_of_heat_by_branch": {"1": 37, "2": 17, "3": 22, "4": 11, "5": 7, "6": 1, "7 to 12": 5}, "modes_that_carry_the_most_heat": [{"branch": 3, "at": "q = (1/17, 0, 0)", "equivalent_wavevectors": 4, "frequency_cm-1": 64, "speed_km_per_s": 10, "lifetime_ps": 34, "percent_of_heat": 3.1}, {"branch": 1, "at": "q = (1/17, 0, 0)", "equivalent_wavevectors": 4, "frequency_cm-1": 33, "speed_km_per_s": 5.5, "lifetime_ps": 110, "percent_of_heat": 3.0}, {"branch": 3, "at": "q = (1/17, 1/17, 0)", "equivalent_wavevectors": 4, "frequency_cm-1": 86, "speed_km_per_s": 10, "lifetime_ps": 21, "percent_of_heat": 1.6}, {"branch": 1, "at": "q = (1/17, 0, 1/13)", "equivalent_wavevectors": 8, "frequency_cm-1": 40, "speed_km_per_s": 4.6, "lifetime_ps": 46, "percent_of_heat": 1.5}, {"branch": 1, "at": "q = (1/17, 1/17, 1/13)", "equivalent_wavevectors": 8, "frequency_cm-1": 51, "speed_km_per_s": 5.8, "lifetime_ps": 28, "percent_of_heat": 1.3}, {"branch": 1, "at": "q = (2/17, 1/17, 1/13)", "equivalent_wavevectors": 16, "frequency_cm-1": 82, "speed_km_per_s": 6.6, "lifetime_ps": 13, "percent_of_heat": 1.3}, {"branch": 3, "at": "q = (1/17, 0, 1/13)", "equivalent_wavevectors": 8, "frequency_cm-1": 92, "speed_km_per_s": 11, "lifetime_ps": 6.3, "percent_of_heat": 1.1}, {"branch": 2, "at": "q = (1/17, 0, 1/13)", "equivalent_wavevectors": 8, "frequency_cm-1": 54, "speed_km_per_s": 6.2, "lifetime_ps": 14, "percent_of_heat": 0.8}], "heat_capacity_weighted_anharmonic_linewidth_percent_of_frequency": 1.7, "cubic_forces_at_classical_thermal_displacements_percent_of_harmonic": 19, "four_phonon_percent_of_heat_carrying_phonons_scattering": 11, "tunnelling_percent_of_conductivity": 2}, "ground_state": {"method": "r²SCAN", "program": "dft", "energy_above_hull_meV_per_atom": 100, "magnetic_order": "none"}, "notes_on_the_results": {"notes": ["The conductivity would be 18% higher without four-phonon scattering, and 3% lower in the relaxation-time approximation.", "Our own correction for the longest sound waves, which phono3py's mesh samples poorly, gives 6% of the conductivity.", "By the fitted force constants, the lowest optical mode at Γ is 308 cm⁻¹, moving the atoms mostly perpendicular to c, with 91% of its kinetic energy on Al; and the lowest mode of the waves that double the cell, at R, is 124 cm⁻¹, with 58% of its kinetic energy on Al, 22% on O and 21% on C. A mode can be low because its atoms are heavy, so these shares needn't show which atom is held most loosely.", "A separate calculation of its harmonic spectrum, by frozen waves, found no imaginary mode at its own wavevectors.", "The remaining notes are on the crystal's structure and ground state.", "Another structure of this formula, one from the Materials Project in space group Pna2_1, lies 19 meV per atom below the crystal."]}, "run_times": {"this_property": ["Drawing of randomly displaced supercells: 1 s on 4 vCPUs (AMD EPYC).", "r²SCAN single point, 126 runs: from 4 s (16 atoms, 3×3×3 k-mesh) to 16 s (32 atoms, 18 k-points) on 4 vCPUs (AMD EPYC), summing to 15 min.", "r²SCAN single point, 6 runs (32 atoms): from 5 s (3×3×3 k-mesh) to 8 s (48 k-points) on 16 vCPUs (AMD EPYC), summing to 40 s.", "r²SCAN DFPT permittivity and Born charges with their ground state (4 atoms, 320 k-points, further k-points of its own for the field's response): 17 s on 4 vCPUs (AMD EPYC).", "phono3py and FourPhonon, phonon Boltzmann transport with three-phonon scattering and randomly sampled four-phonon processes, after a fit of force constants to given forces (4 atoms, 3,757 three-phonon q-points): 2.5 min on 16 vCPUs (AMD EPYC).", "Together these used 1.9 vCPU-hours."]}}